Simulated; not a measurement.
{"formula": "RuGe", "space_group": "P2_13", "property": "relaxed structure and ground state", "method": {"name": "PBE+D3", "program": "dft", "in_general": "The crystal is relaxed with density functional theory in a plane-wave PAW code, using PBE+D3, with spin. That is PBE, a GGA functional, with the D3(BJ) correction for dispersion forces. DFT starts from a learned potential's guess (PET-MAD or PET-OMat) where that lies near the starting structure, and from the starting structure too where the guess goes far. A few collinear magnetic orders are tried wherever a moment survives, and the relaxation keeps the starting symmetry unless such an order lowers it. All this is at 0 K, for perfectly ordered crystals, without zero-point energy, spin–orbit coupling or a Hubbard U."}, "structure": {"cell": {"a": 4.838}, "sites": [["Ru", "4a", 0.3694, 0.3694, 0.3694], ["Ge", "4a", 0.6624, 0.6624, 0.6624]], "relaxed_in": "PBE+D3", "starting_structure": "a calculated one from the Materials Project", "before_relaxation": {"space_group": "P2_13", "cell": {"a": 4.857}, "sites": [["Ru", "4a", 0.3725, 0.3725, 0.3725], ["Ge", "4a", 0.664, 0.664, 0.664]]}}, "values": {"volume_Å3_per_atom": 14.15, "density_g_per_cm3": 10.19, "formation_energy_eV_per_atom": -0.329, "band_gap_eV": 0.14, "least_direct_gap_eV": 0.26, "magnetic_order": "none"}, "notes_on_the_results": {"notes": ["Relaxed RuGe: space group P2_13, 8 atoms in the primitive cell, 14.15 Å³ per atom, 10.19 g/cm³", "Neighbours: Ru has 7 Ge (1 at 2.45, 3 at 2.48 and 3 at 2.77 Å) and 6 Ru at 2.96 Å. Ge has 7 Ru (1 at 2.45, 3 at 2.48 and 3 at 2.77 Å). The shortest Ge–Ge distance is 3.01 Å.", "Formation energy: −0.329 eV per atom, from hcp Ru (space group P6_3/mmc) and Ge (space group Fd-3m).", "Magnetism: no moments survive from a start with parallel spins.", "Band gap (PBE+D3): 0.14 eV, indirect, from a point near k = (0.19, 0.01, 0) to a point near k = (0.29, 0.24, 0). The least direct gap is 0.26 eV, at a point near k = (0.29, 0.2, 0). Here k is in the reciprocal axes of the conventional cell."]}, "run_times": {"this_calculation": ["PBE+D3 single point, 4 runs (8 atoms): from 4 s (5×5×5 k-mesh, spin-polarised) to 9 s (5×5×5 k-mesh, spin-polarised, light settings) on 4 vCPUs, summing to 25 s.", "PBE+D3 relaxation (8 atoms, 250 k-points, 5 steps): 7 s on 4 vCPUs (AMD EPYC).", "PBE+D3 single point with band energies, 4 runs (8 atoms, 250 k-points): from 4 s (bands at 15 k-points) to 8 s (bands at 71 k-points) on 4 vCPUs (AMD EPYC), summing to 24 s.", "s-dftd3, D3 dispersion energies at several volumes (8 atoms): 1 s on 4 vCPUs (Intel Xeon).", "Together these used 3.8 vCPU-minutes."]}}